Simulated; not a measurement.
{"formula": "Sc3Cu4", "space_group": "I4/mmm", "property": "plasma frequency and Fermi velocity", "method": {"name": "r²SCAN", "program": "The DFT code and BoltzTraP2 26.3.1", "known_error": "In our tests on 28 metals, its plasma frequencies missed the measured ones by 13% in the median and were mostly too high, most of all in the magnets Fe and FeSn, at 1.7 and 2.6 times the measured."}, "notes": ["BoltzTraP2 interpolated the bands from 638 irreducible k-points. The sums over the Fermi surface are at 300 K, without spin–orbit coupling. The plasma frequency is Drude's, unscreened. All electrons are taken to have one mean free path λ, which isn't calculated. Correlations that make electrons heavier are left out.", "These are the figures of the magnetic order that is given, and can change much with that order.", "The remaining notes are on the crystal's structure and ground state.", "r²SCAN can give a metal moments that are too large, or that the real one lacks, and can choose the wrong order."], "caution": "The crystal's structure or ground state is in some doubt; see the notes after the results.", "values": {"plasma_frequency_eV": 3.46, "rms_fermi_velocity_1e5_m_per_s": 4.03, "resistivity_times_mean_free_path_1e-16_ohm_m2": 18.3, "lowest_plasma_frequency_eV": 1.96, "highest_plasma_frequency_eV": 4.0, "resistivity_times_mean_free_path_along_best_axis_1e-16_ohm_m2": 14.0, "resistivity_times_mean_free_path_along_worst_axis_1e-16_ohm_m2": 47.0}, "structure": {"cell": {"a": 3.293, "c": 20.99}, "sites": [["Sc", "2a", 0, 0, 0], ["Sc", "4e", 0, 0, 0.302], ["Cu", "4e", 0, 0, 0.1283], ["Cu", "4e", 0, 0, 0.4313]], "relaxed_in": "r²SCAN", "starting_structure": "a calculated one from the Alexandria database"}, "ground_state": {"method": "r²SCAN", "program": "dft", "energy_above_hull_meV_per_atom": 73, "magnetic_order": "antiferromagnetic", "kind_of_order_is_decided_in_this_method": false}, "notes_on_the_results": {"notes": ["The plasma frequency is 4.00 eV in the ab plane and 1.96 along c, with a root mean square of 3.46. On their own k-mesh, these sums have 0.46 states per eV and atom at the Fermi level.", "The resistivity times λ is 14.0 × 10⁻¹⁶ Ω m² in the ab plane and 47.0 along c, with a harmonic mean of 18.3.", "The remaining notes are on the crystal's structure and ground state.", "The magnetic order is undecided, since the lowest states are too close to rank with confidence."]}, "run_times": {"this_property": ["r²SCAN single point with band energies, 8 runs (14 atoms, 576 k-points, spin-polarised): from 28 s (bands at 56 k-points) to 67 s (bands at 320 k-points) on 16 vCPUs (AMD EPYC), summing to 6.2 min.", "BoltzTraP2, band interpolation and Boltzmann transport, 4 runs (14 atoms, 14 bands): from 8 s (56 irreducible k-points) to 12 s (638 irreducible k-points) on 4 vCPUs (AMD EPYC), summing to 42 s.", "Together these used 1.7 vCPU-hours."]}}